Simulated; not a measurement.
{"formula": "KCrP2O5S2", "space_group": "C2", "property": "effective masses", "method": {"name": "r²SCAN without spin–orbit coupling or phonons, as the bare bands' conductivity masses, averaged over each edge's carriers at 300 K", "program": "The DFT code and BoltzTraP2 26.3.1", "known_error": "We have no test on magnets or on bands as narrow as its holes', whose masses depend strongly on the functional, and whose real carriers often hop as small polarons."}, "notes": ["A carrier's mass is the harmonic mean over directions.", "The distance to the next band is the least at one k-point, among the states within 0.1 eV of the edge.", "A density-of-states mass is that of one band with both spins which would hold as many carriers.", "The moments are held in their order, which a real crystal may have lost at 300 K. Another order, even of nearly the same energy, can halve or double a heavy mass.", "Coordinates of k are in the reciprocal axes of the conventional cell.", "The remaining notes are on the crystal's structure and ground state.", "r²SCAN can choose the wrong magnetic order, or give one to a crystal that really has none."], "caution": "Some of these results are doubtful; see the notes after them.", "structure": {"cell": {"a": 7.349, "b": 8.786, "c": 6.448, "beta": 79.52}, "sites": [["K", "2a", 0, 0, 0], ["Cr", "2b", 0, 0.2697, 0.5], ["P", "4c", 0.1783, 0.5931, 0.5705], ["O", "2b", 0, 0.6708, 0.5], ["O", "4c", 0.1274, 0.4308, 0.6344], ["O", "4c", 0.1572, 0.112, 0.6103], ["S", "4c", 0.2518, 0.2252, 0.2005]], "relaxed_in": "r²SCAN", "starting_structure": "a calculated one from the Open Quantum Materials Database"}, "values": {"electron_mass_mₑ": 1.7, "electron_masses_by_direction_mₑ": {"at 2° from [10−1]": 0.62, "along b": 7.3, "at 9° from [101]": 24}, "electron_density_of_states_mass_mₑ": 2.6, "effective_density_of_conduction_states_at_300_K_per_cm3": 1e+20, "conduction_bottom_at": "zone-boundary point k = (0, 1, 0)", "distance_to_the_next_conduction_band_of_its_spin_eV": 0.61, "distance_to_the_conduction_bottom_of_the_other_spin_eV": 0.97, "hole_mass_mₑ": 4.6, "hole_masses_by_direction_mₑ": {"along b": 2.4, "normal to the bc plane": 4.8, "along c": 33}, "hole_density_of_states_mass_mₑ": 5.7, "effective_density_of_valence_states_at_300_K_per_cm3": 3.4e+20, "valence_top_at": "near k = (0.41, 0, 0.45)", "distance_to_the_next_valence_band_of_its_spin_eV": 0.05, "distance_to_the_valence_top_of_the_other_spin_eV": 0.78}, "ground_state": {"method": "r²SCAN", "program": "dft", "energy_above_hull_meV_per_atom": 43, "magnetic_order": "ferromagnetic", "kind_of_order_is_decided_in_this_method": false}, "notes_on_the_results": {"notes": ["HSE06 puts the valence top at zone-boundary point k = (0, 1, 0), so the holes' masses may differ from these.", "The remaining notes are on the crystal's structure and ground state.", "The crystal's relaxation moved far from the starting structure.", "The magnetic order is undecided, since the lowest states are too close to rank with confidence.", "The gap depends on the order: in r²SCAN and on the same k-points, another state, with opposed spins and no net moment, has a gap that is 0.15 eV wider.", "Without a U, the gap in r²SCAN of a compound with moments on an open d shell can be several times too narrow."]}, "run_times": {"this_property": ["r²SCAN single point with band energies, 6 runs (11 atoms, 200 k-points, spin-polarised): from 16 s to 56 s (both of those: bands at 320 k-points) on 16 vCPUs, summing to 3.1 min.", "BoltzTraP2, band interpolation and Boltzmann transport (11 atoms, 4 bands, 589 irreducible k-points): 7 s on 4 vCPUs (AMD EPYC).", "Together these used 50 vCPU-minutes."]}}